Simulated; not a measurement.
{"formula": "Cd3Se2S", "space_group": "Cc", "property": "point defect", "of": {"defect": "Se vacancy", "site": ["Se", "4a", 0.3802, 0.084, 0.1332]}, "method": {"name": "DD-RSH-CAM supercell at one k-point, with the atoms held where r²SCAN+rVV10 left them after a search in PBEsol, and corrected for its size", "program": "VASP 6.6.1, with our DFT code for the band gap and the permittivities, and pydefect 0.10.1 for the correction", "known_error": "Seven anion vacancies' levels were 0.2 eV from measured ones on average."}, "notes": ["VASP then ran DD-RSH-CAM on four of the defect's structures and on the perfect cell, with the atoms held. Those are the states that were stable in r²SCAN or might become so, and the hybrid hasn't tested any other charge. The valence-band top is the perfect cell's highest level, moved by r²SCAN's step from its k-point to the true top, and the gap of 2.2 eV is DD-RSH-CAM's by our DFT code. DD-RSH-CAM's share of exact exchange falls from 100% at short range to 16% at long range, which is the inverse of the crystal's electronic permittivity, and is half way between at 0.4 Å.", "The remaining notes are on the crystal's structure and ground state.", "The gap in r²SCAN+rVV10 is typically 20 to 30% too narrow, by our tests."], "structure": {"cell": {"a": 7.366, "b": 12.766, "c": 7.362, "beta": 109.42}, "sites": [["Cd", "4a", 0, 0.0779, 0], ["Cd", "4a", 0.0025, 0.2439, 0.5121], ["Cd", "4a", 0.0154, 0.4163, 0.0131], ["Se", "4a", 0.3802, 0.084, 0.1332], ["Se", "4a", 0.3814, 0.2524, 0.6327], ["S", "4a", 0.3809, 0.4185, 0.1338]], "relaxed_in": "r²SCAN+rVV10", "starting_structure": "a calculated one from the Alexandria database"}, "values": {"host_band_gap_eV": 2.19, "stable_charges": [2, 0], "transition_levels": [{"charges": "+2/0", "above_valence_band_eV": 1.56, "below_conduction_band_eV": 0.64}]}, "ground_state": {"method": "r²SCAN+rVV10", "program": "our DFT code", "energy_above_hull_meV_per_atom": 3, "magnetic_order": "none"}, "notes_on_the_results": {"notes": ["Charges from +2 to −2 were calculated, in a supercell of 48 atoms whose images lie 11.2 Å apart. There, at one mean-value k-point, away from Γ, VASP relaxed 14 defect structures with PBEsol, and then, with r²SCAN+rVV10, the best at each charge that the defect held. A relaxation stops, often at its first step in the second functional, once it is predicted to gain under 4 meV more in the first or 8 meV in the second, and that gain is counted. One that runs out of steps may have up to 50 meV left. The size correction (after Kumagai and Oba) uses a static permittivity of 9.6. Of two sites it is on the one that is lowest at a charge of +2, by 0.00 eV in PBEsol. Its other charges were started only there, and on another site its levels may differ.", "As the Fermi level rises through the gap, the defect's charge goes from +2 to 0. (+2/0) lies 1.56 eV above the valence-band top and 0.64 eV below the conduction-band bottom. It takes more than one electron at once (negative U), and there the charge +1 lies 0.56 eV higher by a hydrogen-like estimate. No negative state was found to be stable in the gap.", "Counting from the valence-band top, the study from r²SCAN+rVV10's energies, in HSE06's gap of 1.7 eV, has (+2/0) at 0.99 eV. That puts (+2/0) 0.70 eV below HSE06's conduction-band bottom.", "At a charge of +2, its 4 nearest Cd (at first 2.64 Å away) move about 0.6 Å outwards. At a charge of 0, its 4 nearest Cd (at first 2.64 Å away) move by up to 0.5 Å outwards and 0.7 Å inwards."]}, "run_times": {"this_property": ["Our DFT code, r²SCAN DFPT permittivity and Born charges with their ground state (12 atoms, 80 k-points, 6×6×6 k-mesh for the density and further k-points of its own for the field's response): 3.9 min on 16 vCPUs (AMD EPYC).", "Our DFT code, RPA@r²SCAN dielectric matrix at one q-point with its ground state (12 atoms, 3 k-points, 1,362 empty bands, 150 eV screening cutoff): 53 s on 16 vCPUs (AMD EPYC).", "Our DFT code, DD-RSH-CAM single point (12 atoms, 60 k-points): 4.5 min on 16 vCPUs (AMD EPYC).", "Our DFT code, DD-RSH-CAM's screened stand-in single point with band energies (12 atoms, 60 k-points, bands at 1 k-point): 5.4 min on 16 vCPUs (AMD EPYC).", "Our DFT code, r²SCAN single point, 2 runs (12 atoms): 14 s (3×3×3 k-mesh) and 37 s (5×5×5 k-mesh) on 4 vCPUs (AMD EPYC).", "Our DFT code, r²SCAN single point with band energies (12 atoms, 3×3×3 k-mesh, bands at 78 k-points): 16 s on 16 vCPUs (AMD EPYC).", "Our DFT code, r²SCAN single point with band energies, 2 runs (12 atoms): 17 s (4×4×4 k-mesh, bands at 4 k-points) and 18 s (3×3×3 k-mesh, bands at 11 k-points) on 4 vCPUs (AMD EPYC).", "Our DFT code, HSE06 single point with band energies (12 atoms, 60 k-points, bands at 1 k-point): 3.4 min on 16 vCPUs (AMD EPYC).", "Our DFT code, r²SCAN DFPT Γ-point phonons, permittivity and Born charges with their ground state (12 atoms, 80 k-points, 6×6×6 k-mesh for the density and further k-points of its own for the field's response): 5.8 min on 16 vCPUs (AMD EPYC).", "pydefect, finite-size charge corrections, 17 runs: 2 to 3 s each on 4 vCPUs, summing to 35 s.", "Its runs, timed or not, include those on the perfect crystal, and the semilocal search for the defect's structures."]}}